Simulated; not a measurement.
{"formula": "CaNi2O3(O2)", "space_group": "Pmmn", "property": "band gap", "method": {"name": "HSE06, without phonons or spin–orbit coupling", "program": "dft", "known_error": "In our tests on 44 magnetic insulators of 3d metals, HSE06 missed the measured gap, mostly an edge of absorption, by 0.7 eV on average, and was usually too wide."}, "notes": ["Whether the gap is direct is judged in the zone of the magnetic cell, which is twice as large as the crystal's primitive cell and folds its bands.", "HSE06 can hold up moments and open a false gap in a compound that is really a metal, as many with one d electron or a mixed valence are.", "The remaining notes are on the crystal's structure and ground state.", "r²SCAN+U can choose the wrong magnetic order, or give one to a crystal that really has none.", "With a U, an order of the d orbitals can distort a crystal far more than it really does."], "structure": {"origin_choice": 2, "cell": {"a": 3.633, "b": 10.411, "c": 5.434}, "sites": [["Ca", "2a", 0.25, 0.25, 0.0583], ["Ni", "4e", 0.25, 0.6002, 0.5134], ["O", "2b", 0.25, 0.75, 0.6811], ["O", "4e", 0.25, 0.068, 0.3955], ["O", "4e", 0.25, 0.6792, 0.1881]], "relaxed_in": "r²SCAN+U (U = 2.4 eV on Ni)", "starting_structure": "a calculated one from the Alexandria database"}, "values": {"band_gap_eV": 1.86, "gap_type": "direct", "least_direct_gap_eV": 1.86, "sizes_of_the_largest_moments_within_atomic_spheres_μB": {"Ni": 0.86}}, "ground_state": {"method": "r²SCAN+U", "program": "dft", "energy_above_hull_meV_per_atom": 124, "band_gap_eV": 0.41, "magnetic_order": "antiferromagnetic"}, "notes_on_the_results": {"notes": ["The remaining notes are on the crystal's structure and ground state.", "The crystal's relaxation began in space group Cmcm with 16 atoms in the primitive cell, and didn't keep that symmetry."]}, "run_times": {"this_property": ["HSE06 single point with band energies (32 atoms, 18 k-points, bands at 6 k-points, spin-polarised): 1.7 min on 16 vCPUs (AMD EPYC)."]}}